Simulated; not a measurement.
{"formula": "Ba3Ta6Si4O26", "space_group": "P-62m", "property": "electric field gradients and quadrupole couplings", "method": {"name": "r²SCAN", "program": "dft", "known_error": "In our tests on 74 crystals, 83 quadrupole couplings of various elements lay typically 10% from the measured ones, and within 25% four times in five, though small ones can be far off."}, "notes": ["The gradients are for atoms at rest. Vzz is the tensor's principal value of largest size. A coupling is the size of eQVzz/h, for the isotope's tabulated quadrupole moment Q (Stone, IAEA, INDC(NDS)-0833, 2021). A site's number counts its element's sites in the structure's order.", "Spin–orbit coupling is left out, which can move the gradients at and beside Ta. In our tests it moved some heavy elements' by next to nothing, and Bi's in Bi₂Se₃ by over half.", "The remaining notes are on the crystal's structure and ground state.", "In a wide-gap oxide of Ti, V, Nb, Ta, Mo or W, the gap in r²SCAN is typically 0 to 15% below the measured edge of absorption, by our tests."], "caution": "Some of these results are doubtful; see the notes after them.", "values": {"sites": {"Ba": {"Vzz_1e21_V_per_m2": -1.92, "asymmetry": 0.37, "isotope": "137Ba", "quadrupole_coupling_size_MHz": 11.0, "highest_NQR_line_MHz": 5.6}, "Ta": {"Vzz_1e21_V_per_m2": -16.7, "asymmetry": 0.04, "isotope": "181Ta", "quadrupole_coupling_size_MHz": 1277, "highest_NQR_line_MHz": 274}, "Si": {"Vzz_1e21_V_per_m2": 0.24, "asymmetry": 0.0}, "O1": {"Vzz_1e21_V_per_m2": 9.6, "asymmetry": 0.0, "Vzz_axis": "along c (towards a neighbouring Si)", "isotope": "17O", "quadrupole_coupling_size_MHz": 5.94, "highest_NQR_line_MHz": 1.78}, "O2": {"Vzz_1e21_V_per_m2": -1.84, "asymmetry": 0.89, "Vzz_axis": "at right angles to c", "isotope": "17O", "quadrupole_coupling_size_MHz": 1.14, "highest_NQR_line_MHz": 0.306}, "O3": {"Vzz_1e21_V_per_m2": 1.06, "asymmetry": 0.35, "Vzz_axis": "along c (towards a neighbouring Ta)", "isotope": "17O", "quadrupole_coupling_size_MHz": 0.659, "highest_NQR_line_MHz": 0.193}, "O4": {"Vzz_1e21_V_per_m2": 1.79, "asymmetry": 0.97, "isotope": "17O", "quadrupole_coupling_size_MHz": 1.11, "highest_NQR_line_MHz": 0.294}, "O5": {"Vzz_1e21_V_per_m2": 5.47, "asymmetry": 0.22, "Vzz_axis": "towards a neighbouring Si", "isotope": "17O", "quadrupole_coupling_size_MHz": 3.39, "highest_NQR_line_MHz": 1.01}}}, "structure": {"cell": {"a": 9.034, "c": 7.737}, "sites": [["Ba", "3f", 0.3972, 0, 0], ["Ta", "6i", 0.7618, 0, 0.256], ["Si", "4h", "1/3", "2/3", 0.2933], ["O", "2d", "1/3", "2/3", 0.5], ["O", "3f", 0.773, 0, 0], ["O", "3g", 0.7197, 0, 0.5], ["O", "6i", 0.1786, 0, 0.2676], ["O", "12l", 0.1826, 0.6948, 0.2151]], "relaxed_in": "r²SCAN", "starting_structure": "a measured one from the Crystallography Open Database"}, "ground_state": {"method": "r²SCAN", "program": "dft", "energy_above_hull_meV_per_atom": 0, "magnetic_order": "none"}, "notes_on_the_results": {"notes": ["By Löwdin's projections, O1's p orbital along the axis of Vzz holds 1.60 electrons, and the two across it 1.82 each on average; O2's p orbital along the axis of Vzz holds 1.69 electrons, and the two across it 1.64 each on average; O5's p orbital along the axis of Vzz holds 1.62 electrons, and the two across it 1.75 each on average. These counts move charge from anions to cations, so they compare only between sites with like neighbours, and to about 0.03 electron. In our tests such counts followed large changes of a gradient, but not always those of about 10%.", "Where the asymmetry is near 1, Vzz's sign and axis say little."]}, "run_times": {"this_property": ["r²SCAN single point with electric field gradients (39 atoms, 80 k-points): 18 s on 16 vCPUs (AMD EPYC).", "r²SCAN single point (39 atoms, 80 k-points): 23 s on 16 vCPUs (AMD EPYC).", "Together these used 11 vCPU-minutes."]}}